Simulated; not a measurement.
{"formula": "AgVTeO6", "space_group": "P-31c", "property": "phonon spectrum", "method": {"name": "harmonic phonons by finite displacements in r²SCAN", "program": "Our DFT code for the forces and phonopy 4.13 for the interpolation, with our own scripts for the force constants and sums", "known_error": "In our tests of r²SCAN, 11 of 136 crystals with a measured structure had an imaginary mode, and in 7 crystals whose lowest mode was at 20i to 73i cm⁻¹, VASP's lay within 9 cm⁻¹ of it."}, "notes": ["The force constants are from frozen waves at 4 distinct wavevectors, on a superlattice that is at least 10 Å across.", "The zone's boundary is listed only where a wave doubles the cell.", "The dispersion's lines are in the reciprocal axes of the conventional cell, and run from Γ up to the wave that doubles the primitive cell. A point with * is interpolated, which is least sure for the lowest branches, and can make a real mode imaginary. Without the LO–TO splitting, its longitudinal modes may be too low at ζ = 0, and any interpolated point is less sure.", "A negative frequency is an imaginary one.", "The values leave out spin–orbit coupling.", "The remaining notes are on the crystal's structure and ground state.", "r²SCAN puts Cu's and Ag's filled d levels too high, so such a compound's gap is typically 0.8 to 1.5 eV too narrow, and can close."], "caution": "Some of these results are doubtful; see the notes after them.", "values": {"has_imaginary_modes": true, "most_imaginary_frequency_cm-1": -102, "most_imaginary_at": "Γ", "highest_frequency_cm-1": 713, "optical_frequencies_at_gamma_cm-1": [-102, -64, 38, 38, 80, 80, 86, 99, 99, 99, 105, 184, 184, 202, 202, 255, 262, 298, 300, 300, 302, 302, 306, 351, 351, 352, 352, 421, 421, 425, 425, 483, 483, 489, 489, 542, 557, 557, 561, 568, 568, 593, 643, 646, 651, 675, 675, 683, 683, 684, 687], "frequencies_at_zone_boundary_cm-1": {"A": [-70, -70, 24, 24, 24, 24, 55, 55, 91, 91, 91, 91, 106, 106, 192, 192, 192, 192, 258, 258, 301, 301, 301, 301, 302, 302, 351, 351, 351, 351, 423, 423, 423, 423, 486, 486, 486, 486, 561, 561, 562, 562, 562, 562, 624, 624, 650, 650, 679, 679, 679, 679, 685, 685], "M": [-67, -14, 56, 61, 73, 79, 80, 82, 87, 94, 96, 130, 179, 185, 190, 191, 215, 228, 233, 233, 258, 273, 292, 296, 301, 301, 366, 367, 379, 390, 422, 425, 454, 464, 477, 488, 527, 540, 557, 567, 576, 583, 586, 598, 627, 641, 646, 653, 670, 674, 682, 687, 696, 702], "L": [-51, -51, 59, 59, 73, 73, 82, 82, 92, 92, 116, 116, 180, 180, 189, 189, 222, 222, 234, 234, 267, 267, 292, 292, 302, 302, 366, 366, 385, 385, 423, 423, 458, 458, 483, 483, 536, 536, 563, 563, 576, 576, 589, 589, 638, 638, 650, 650, 672, 672, 684, 684, 698, 698]}, "dispersion_cm-1": {"(ζ, 0, 0)": {"ζ = 0": [-102, -64, 0, 0, 0, 38, 38, 80, 80, 86, 99, 99, 99, 105, 184, 184, 202, 202, 255, 262, 298, 300, 300, 302, 302, 306, 351, 351, 352, 352, 421, 421, 425, 425, 483, 483, 489, 489, 542, 557, 557, 561, 568, 568, 593, 643, 646, 651, 675, 675, 683, 683, 684, 687], "ζ = 1/4*": [-88, -68, 29, 47, 53, 71, 78, 83, 86, 87, 95, 106, 124, 133, 189, 201, 205, 219, 242, 252, 279, 292, 295, 298, 318, 320, 363, 364, 370, 375, 418, 418, 436, 444, 480, 490, 525, 533, 537, 553, 565, 567, 573, 576, 588, 621, 647, 654, 673, 678, 681, 683, 700, 710], "ζ = 1/2": [-67, -14, 56, 61, 73, 79, 80, 82, 87, 94, 96, 130, 179, 185, 190, 191, 215, 228, 233, 233, 258, 273, 292, 296, 301, 301, 366, 367, 379, 390, 422, 425, 454, 464, 477, 488, 527, 540, 557, 567, 576, 583, 586, 598, 627, 641, 646, 653, 670, 674, 682, 687, 696, 702]}, "(ζ, ζ, 0)": {"ζ = 0": [-102, -64, 0, 0, 0, 38, 38, 80, 80, 86, 99, 99, 99, 105, 184, 184, 202, 202, 255, 262, 298, 300, 300, 302, 302, 306, 351, 351, 352, 352, 421, 421, 425, 425, 483, 483, 489, 489, 542, 557, 557, 561, 568, 568, 593, 643, 646, 651, 675, 675, 683, 683, 684, 687], "ζ = 1/3*": [-52, -52, 75, 75, 86, 86, 87, 87, 111, 111, 132, 139, 182, 182, 198, 199, 199, 211, 232, 232, 257, 257, 290, 290, 326, 326, 330, 333, 392, 401, 437, 437, 437, 440, 501, 506, 529, 529, 569, 569, 582, 582, 584, 591, 635, 635, 654, 654, 671, 671, 689, 694, 696, 696], "ζ = 1/2": [-67, -14, 56, 61, 73, 79, 80, 82, 87, 94, 96, 130, 179, 185, 190, 191, 215, 228, 233, 233, 258, 273, 292, 296, 301, 301, 366, 367, 379, 390, 422, 425, 454, 464, 477, 488, 527, 540, 557, 567, 576, 583, 586, 598, 627, 641, 646, 653, 670, 674, 682, 687, 696, 702]}, "(0, 0, ζ)": {"ζ = 0": [-102, -64, 0, 0, 0, 38, 38, 80, 80, 86, 99, 99, 99, 105, 184, 184, 202, 202, 255, 262, 298, 300, 300, 302, 302, 306, 351, 351, 352, 352, 421, 421, 425, 425, 483, 483, 489, 489, 542, 557, 557, 561, 568, 568, 593, 643, 646, 651, 675, 675, 683, 683, 684, 687], "ζ = 1/4*": [-90, -63, 12, 12, 29, 34, 34, 76, 84, 84, 97, 97, 104, 105, 186, 186, 199, 199, 256, 261, 299, 300, 300, 302, 302, 305, 351, 351, 352, 352, 421, 421, 424, 424, 484, 484, 489, 489, 552, 559, 559, 562, 566, 566, 601, 640, 647, 651, 676, 676, 682, 682, 684, 686], "ζ = 1/2": [-70, -70, 24, 24, 24, 24, 55, 55, 91, 91, 91, 91, 106, 106, 192, 192, 192, 192, 258, 258, 301, 301, 301, 301, 302, 302, 351, 351, 351, 351, 423, 423, 423, 423, 486, 486, 486, 486, 561, 561, 562, 562, 562, 562, 624, 624, 650, 650, 679, 679, 679, 679, 685, 685]}}, "density_of_states": {"bin_width_cm-1": 40, "percent_of_modes": [1, 7, 11, 2, 6, 5, 5, 7, 5, 4, 5, 3, 4, 5, 10, 3, 8, 7], "percent_imaginary": 3.7}, "mean_frequency_cm-1": null, "zero_point_energy_meV_per_atom": null, "vibrational_entropy_J_per_K_mol_atoms": null, "isochoric_heat_capacity_J_per_K_mol_atoms": null}, "structure": {"cell": {"a": 5.098, "c": 10.062}, "sites": [["Ag", "2b", 0, 0, 0], ["V", "2c", "1/3", "2/3", 0.25], ["Te", "2d", "2/3", "1/3", 0.25], ["O", "12i", 0.0067, 0.3863, 0.1445]], "relaxed_in": "r²SCAN", "starting_structure": "a calculated one from the Alexandria database"}, "ground_state": {"method": "r²SCAN", "program": "our DFT code", "energy_above_hull_meV_per_atom": 36, "magnetic_order": "none"}, "notes_on_the_results": {"notes": ["With so small a gap the electrons are smeared by 0.15 eV, as a metal's are, which can put some of them across it.", "The band gap in r²SCAN is too small for Born charges, so the LO–TO splitting is left out near Γ, and the top of each band of modes may be too low. So may the highest frequency, and any gap between the bands may be too wide or not be real.", "There are imaginary modes at 4 of the 4 wavevectors that were calculated. The lowest calculated mode is 102i cm⁻¹ at Γ. It has 50% of its kinetic energy on V and 40% on Te, and moves the atoms mostly along c. V moves furthest. So the crystal would distort at 0 K, unless zero-point motion prevents it. Heat can make such a structure stable, which harmonic phonons can't show.", "The sums over the modes don't count as values, since they need every mode to be real. With every imaginary mode, which is 3.7% of all, taken as a real one of the same size, the sums over the zone give a mean frequency of 364 cm⁻¹, a zero-point energy of 67.6 meV per atom, and at 298 K an entropy of 21.2 and a heat capacity of 18.7 J/(K·mol of atoms). The lowest gap in the spectrum runs from 403 to 414 cm⁻¹."]}, "run_times": {"this_property": ["Our DFT code, r²SCAN single point, 48 runs: from 21 s (18 atoms, 216 k-points) to 64 s (36 atoms, 108 k-points) on 16 vCPUs (AMD EPYC), summing to 35 min.", "phonopy, phonon spectrum and thermal properties from given force constants (18 atoms): 2 s on 4 vCPUs (AMD EPYC).", "phonopy, phonon density of states from given force constants (18 atoms): 1 s on 4 vCPUs (AMD EPYC).", "phonopy, phonon dispersion from given force constants (18 atoms): 2 s on 4 vCPUs (AMD EPYC).", "Together these used 9.3 vCPU-hours."]}}